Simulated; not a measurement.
{"formula": "Y3Fe8Al", "space_group": "R3m", "property": "magnetic ground state among collinear orders", "method": {"name": "r²SCAN", "program": "dft", "known_error": "On metals of V to Ni other than oxides and halides in our tests, it told rightly whether a magnet has a net moment or is an antiferromagnet in 82 of 96, made strong magnets' net moments 14% too large on average, and gave moments to 13 of 22 that have no magnetic order. Its competing phases and elements may have used any of our builds. Put on one zero, their energies agreed within 0.13 meV per atom in nine of ten, but about one magnetic run in fifty ended in another state."}, "notes": ["The moments are spins alone, and a site's is that within a sphere whose radius is about 0.4 of its atom's shortest bond.", "A label such as Y1 counts that element's sites, in the structure's order.", "r²SCAN puts the magnetic metals Cr, Fe and Co too low in energy beside many of their compounds, so one that has been made can seem unstable, most of all where that element is among its competing phases.", "Plain r²SCAN's moments in the antiferromagnetic metals that we tested were about right where the measured ones are large, but 1 to 2 μB too high where those are about 2 μB or less. Plain r²SCAN also gives moments, small or large, to many metals that have no magnetic order."], "caution": "Some of these results are doubtful; see the notes after them.", "structure": {"cell": {"a": 5.125, "c": 25.084}, "sites": [["Y", "3a", 0, 0, 0], ["Y", "3a", 0, 0, 0.1271], ["Y", "3a", 0, 0, 0.5066], ["Fe", "3a", 0, 0, 0.3173], ["Fe", "3a", 0, 0, 0.8153], ["Fe", "9b", 0.1641, 0.8359, 0.8994], ["Fe", "9b", 0.1688, 0.8312, 0.3953], ["Al", "3a", 0, 0, 0.6296]], "relaxed_in": "r²SCAN", "starting_structure": "a calculated one from the Alexandria database"}, "values": {"magnetic_order": "antiferromagnetic", "kind_of_order_is_decided_in_this_method": true, "net_moment_μB_per_formula_unit": 0.0, "site_moments_μB": {"Y1": [0.17, -0.17], "Y2": [0.52, -0.52], "Y3": [0.43, -0.43], "Fe1": [2.63, -2.63], "Fe2": [2.69, -2.69], "Fe3": [2.65, -2.65], "Fe4": [2.63, -2.63]}, "list_of_orders": [{"order": "the ground state's order (spins opposed in none of the Fe1–Fe4 pairs at 2.50 Å, all of the Fe1–Fe3 pairs at 2.52 Å, none of the Fe2–Fe4 pairs at 2.60 Å and none of the Fe2–Fe3 pairs at 2.60 Å)", "energy_meV_per_magnetic_atom": -6.8}, {"order": "parallel spins on Fe1, Fe2, Fe3 and Fe4 with Y2 opposed", "energy_meV_per_magnetic_atom": 0}, {"order": "spins opposed in all of the Fe1–Fe4 pairs at 2.50 Å, none of the Fe1–Fe3 pairs at 2.52 Å, none of the Fe2–Fe4 pairs at 2.60 Å and none of the Fe2–Fe3 pairs at 2.60 Å", "energy_meV_per_magnetic_atom": 23}]}, "ground_state": {"method": "r²SCAN", "program": "dft", "energy_above_hull_meV_per_atom": 96}, "notes_on_the_results": {"notes": ["By their coarse meshes of k-points, the list's energies can be several meV off.", "Spins are parallel out to 2.56 Å, and opposed in all of the Fe1–Fe3 pairs at 2.60 Å and in none of the Fe3–Fe3 pairs at 2.60 Å.", "This is the lowest state found from 21 collinear starts. The list's distances and energies, per Fe, are from rougher runs with fewer k-points, on the structure relaxed from parallel spins. With the two compared states relaxed and with the full k-points, this state lies 11.1 meV per Fe below the state whose large Fe spins are parallel. The list leaves out further states, from +61 up."]}}